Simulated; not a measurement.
{"title": "A matched pair for the selective deposition of HfO₂: HfCl₄, with no inhibitor, on Cu(111) and on fluorinated Al₂O₃", "precursor": "HfCl₄ [hafnium tetrachloride]", "series": ["Selective deposition: each precursor, with no inhibitor, on two surfaces. The first is bare Cu(111), and the second is amorphous Al₂O₃ with 7.2 F per nm²", "Selective deposition: HfCl₄ [hafnium tetrachloride], with no inhibitor, on two surfaces. The first is bare Cu(111), and the second is each member in turn"], "method": "Plane-wave PAW DFT, on periodic slabs. Learned potentials quenched any glass and proposed the poses and paths, and r²SCAN+rVV10 refined the lowest, so it gives the structures, bond lengths and charges. The other functionals' energies are single points on those structures, with hybrids only where the slab has a gap. A lower pose or path may exist, and only a few sorts of first reaction were searched.", "known_errors": "Such calculations failed our test of whether they predict a measured selectivity. A kinetic rule, which we fixed beforehand, turned their energies into a call of growth on one surface, on the other, or with no selectivity. It was right for 22 of 50 published cases (44%), where always saying “no selectivity” is right for 25. Of the 25 selective cases it got 6 and had 3 backwards, and it called 9 of the other 25 selective. Where all the functionals agreed it was right for 19 of 38. On 24 further cases it got 11, as does that same guess. This tests the slabs, the energies and that rule together, and says nothing of any one energy's accuracy. The simpler comparisons of rates that are given here weren't tested themselves, and neither they nor the methods' agreement should be read as a forecast of whether or where a film grows. Each surface is one small, ideal patch, which is taken to stay as it is. A rate is that of the most reactive site that was found, however scarce, so a face with few such sites can seem as reactive as one with many. Steps, grain boundaries, dirt, later reactions, the precursor's decomposition in the gas and the growth of nuclei are left out, so a ratio of first steps' rates isn't a film's selectivity. This method's transition states missed our check against measurements: r²SCAN+rVV10 put 18 of 19, mostly of small molecules on silicon and metals, lower against the gas than experiments do, and was off by 0.38 eV on average (76% of their mean size, or 3.7 decades in a rate at 250 °C), and rev-vdW-DF2 by 0.30 eV (59%). A second check judged r²SCAN+rVV10's mean errors by pass marks that we fixed beforehand. Its measurements are mostly of small molecules, and its desorptions mostly of weakly bound ones, near 200 K. The 55 free-energy barriers to desorption from metals were 22% off, mostly too high, which passes, but is no better than guessing one value for all (rev-vdW-DF2 was 30% off, mostly too low, and misses). Without Au and Ag r²SCAN+rVV10's error is 32%, which would miss. The 31 on bare oxides and graphite were 18% off, which passes (rev-vdW-DF2 was 29% off, and misses). The 20 prefactors of desorption were 1.5 decades off, mostly too high, which only just passes, but is no better than guessing one value for all. The 16 free-energy barriers to a first reaction on metals were 26% off, mostly too low, which misses (rev-vdW-DF2 was 26% off, mostly too low, and misses). The 14 free-energy barriers to a layer's decomposition on metals were 51% off, mostly too high, which misses, and is no better than guessing one value for all (rev-vdW-DF2 was 50% off, and misses). The worst was four times too high, in a perfect layer that left its fragments no free site, and 3 more layers gave no value. The 10 chances that a precursor reacts at a collision were 4.2 decades off, too high in 8, which misses, and is no better than guessing one value for all (rev-vdW-DF2 was 4.0 decades off, too high in 8, and misses). About half of those references are our estimates from the dose that saturates a face, whereas the calculation is for its best site. The 12 chances that H₂ or CH₄ reacts at a collision with a metal were 1.6 decades off, too high in 12, which passes (rev-vdW-DF2 was 1.0 decades off, too high in 10, and passes). The 43 full layers' densities were 27% off, which misses. On metals the outcome was right for 42 of 43 molecules that react on heating, and 18 of 27 that leave whole, which misses. Another 5 of its slowest cases hadn't ended. No rate was checked for a precursor of Mo, Ru or Hf, on a native oxide, or for any precursor on a layer. The fluorinated Al₂O₃ slab isn't in its lowest form. The values here count from the slab as it was prepared, unless they say otherwise.", "definitions": "Energies are electronic ones, in eV, with no zero-point term. A binding energy, a top and a reaction energy count from the surface and the molecule apart, and are negative where they lie lower. A reaction's top is its highest saddle, or what stands in for one, and its products may lie higher still. Its barrier is that top above the whole molecule's bound state, as it's given. No barrier was searched between that state and the gas or a path's start, so the desorption barrier is taken as the binding's size. A reaction's values are those of the site where its path was followed, and its product may lie lower at another. A table of the fastest reaction's rates takes each method's own fastest at each temperature. A star marks what is bound to the surface, and ·H a molecule or ligand that has taken up a hydrogen.", "rates": {"about": "Rates are by transition-state theory, from each named method's energies on r²SCAN+rVV10's structures, with a value for each temperature. The spread is the range of the methods' logarithms. rev-vdW-DF2 and optB88-vdW are close kin, so their agreement shows little. Gases are ideal, with their translation, rigid rotation, symmetry number and spin. Calculated vibrations are r²SCAN+rVV10's harmonic ones, of the whole molecule and of the surface's light atoms that it engages. A small imaginary one counts as real, and any under 50 cm⁻¹ is raised to that. Estimated vibrations come from a rule of ours, which turns a gas's rigid motions into soft vibrations and is fitted to calculated ones, so their prefactors are only typical ones. On 919 calculated states, most of them outside that fit, it misses the free energy's thermal part by 12% on average (about 13-fold in a rate at 280 °C), and by far more with bulky ligands, so it's shifted to match a like calculated state where there is one. Every site is taken to cover 0.2 nm², to match the calculated one, to ignore its neighbours and to trap each molecule that strikes it while it's empty. Desorption follows from that by detailed balance. “At once” marks a constant over kT/h, about 10¹³ s⁻¹, where this theory fails and no spread is given. A reaction's rate is how fast an unreacted site is converted for good, if that were its only reaction. A product can fall back until its by-product leaves, or until a further step uses it up, which is assumed to take a second. Only the time that a site spends unreacted is counted, so a rate can exceed that step's. The rate includes the wait for a molecule, so it can't exceed the collisions, and methods that all reach that limit may still differ on the barrier. Tunnelling, other conformers and a weakly bound molecule's free gliding are left out, so the spread isn't the whole error. These are single steps on an ideal face, and not rates of growth.", "celsius": [150, 250, 350], "pressures_Pa": {"precursor": 10}}, "surfaces": {"Cu(111)": {"is": "bare Cu(111)", "work_function_eV": {"r²SCAN+rVV10": 4.93}}, "fluorinated Al₂O₃": {"is": "amorphous Al₂O₃ with 7.2 F per nm²", "note": "This is one patch of 1.1 nm² of one glass, whose sites differ from each other and from other patches'.", "slab's_band_edges_from_the_vacuum_eV": {"r²SCAN+rVV10": {"highest_filled": -8.38, "lowest_empty": -3.87}, "HSE06-D3(BJ)": {"highest_filled": -9.28, "lowest_empty": -3.71}}}}, "precursor_on_the_clean_surfaces": {"Cu(111)": {"cell": "0.88 nm², 64 atoms before the gas, 4×4 k-points and 510 eV", "whole_molecule": {"held_by": "4 bonds between its Hf and the face's Cu and 3 bonds between its Cl and the face's Cu", "shortest_distances_Å": {"its Hf to the face's Cu": 2.51, "its Cl to the face's Cu": 2.43}, "its_most_stretched_bond": "Hf–Cl, by 8%", "bader_charge_of_the_bound_molecule_e": -0.3, "binding_energy_eV": {"r²SCAN+rVV10": -1.24, "rev-vdW-DF2": -0.72, "optB88-vdW": -0.78, "spread": "0.52 eV (42%)"}, "vibrations": "calculated", "desorption": {"log10_prefactor_per_second_at_250_C": 16.5, "log10_rate_constant_per_second": {"r²SCAN+rVV10": [3.0, 5.6, 7.4], "rev-vdW-DF2": [9.2, 10.6, 11.6], "optB88-vdW": [8.5, 10.1, 11.1], "spread": [6.2, 5.0, 4.2]}}}, "fastest_reaction_by_r²SCAN+rVV10_at_250_C": {"equation": "HfCl₄ → HfCl₃* + Cl*", "doubts": ["Some of these results are doubtful; see the notes after them."], "sort": "scission of its Hf–Cl bond", "lengths_at_its_top_Å": {"Hf–Cl, parting": 2.95}, "bader_charge_of_the_gas's_atoms_at_its_end_e": -0.21, "barrier_eV": {"r²SCAN+rVV10": 0.13, "rev-vdW-DF2": 0.08, "optB88-vdW": 0.08, "spread": "0.05 eV (38%)"}, "top_eV": {"r²SCAN+rVV10": -1.11, "rev-vdW-DF2": -0.64, "optB88-vdW": -0.7, "spread": "0.47 eV (42%)"}, "reaction_energy_eV": {"r²SCAN+rVV10": -1.19, "rev-vdW-DF2": -0.71, "optB88-vdW": -0.77, "spread": "0.48 eV (40%)"}, "vibrations": "calculated", "log10_prefactor_per_second_at_250_C": 12.8, "notes_on_the_results": {"doubts": ["By r²SCAN+rVV10 at 250 °C its product mostly falls back, so its rate rests on the assumed further step, and would be higher if that is quicker, as when its parts move apart on the metal or one of them desorbs."]}}, "log10_rate_of_the_fastest_reaction_per_site_per_second": {"r²SCAN+rVV10": [0.0, -1.4, -3.1], "rev-vdW-DF2": [-4.6, -6.1, -7.0], "optB88-vdW": [-3.9, -5.5, -6.5], "spread": [4.6, 4.7, 3.9]}}, "fluorinated Al₂O₃": {"cell": "1.11 nm², 103 atoms before the gas, 1×1 k-points and 570 eV", "doubts": ["Some of these results are doubtful; see the notes after them."], "whole_molecule": {"held_by": "1 bond between its Hf and the face's F, 1 bond between its Hf and the face's O and 1 bond between its Cl and the face's Al", "shortest_distances_Å": {"its Hf to the face's F": 2.21, "its Hf to the face's O": 2.29, "its Cl to the face's Al": 2.8}, "its_most_stretched_bond": "Hf–Cl, by 7%", "bader_charge_of_the_bound_molecule_e": -0.04, "binding_energy_eV": {"r²SCAN+rVV10": -1.58, "rev-vdW-DF2": -1.13, "optB88-vdW": -1.41, "HSE06-D3(BJ)": -1.68, "ωB97M-V": -1.74, "spread": "0.61 eV (39%)"}, "vibrations": "calculated", "desorption": {"log10_prefactor_per_second_at_250_C": 17.9, "log10_rate_constant_per_second": {"r²SCAN+rVV10": [0.3, 3.7, 6.0], "rev-vdW-DF2": [5.7, 8.1, 9.6], "optB88-vdW": [2.4, 5.4, 7.4], "HSE06-D3(BJ)": [-0.8, 2.8, 5.2], "ωB97M-V": [-1.5, 2.2, 4.7], "spread": [7.2, 5.9, 4.9]}}}, "fastest_reaction_by_r²SCAN+rVV10_at_250_C": {"equation": "F* + HfCl₄ → Cl* + HfFCl₃", "doubts": ["Some of these results are doubtful; see the notes after them."], "sort": "a swap of its Cl for the face's F", "lengths_at_its_top_Å": {"Hf–Cl, parting": 2.86, "Hf–F, forming": 1.93, "Cl–Al, forming": 2.15}, "barrier_eV": {"r²SCAN+rVV10": 0.85, "rev-vdW-DF2": 0.62, "optB88-vdW": 0.7, "HSE06-D3(BJ)": 0.86, "ωB97M-V": 0.95, "spread": "0.33 eV (39%)"}, "top_eV": {"r²SCAN+rVV10": -0.73, "rev-vdW-DF2": -0.51, "optB88-vdW": -0.71, "HSE06-D3(BJ)": -0.82, "ωB97M-V": -0.79, "spread": "0.31 eV (42%)"}, "reaction_energy_with_the_by_product_in_the_gas_eV": {"r²SCAN+rVV10": 0.01, "rev-vdW-DF2": 0.02, "optB88-vdW": 0.01, "HSE06-D3(BJ)": -0.03, "ωB97M-V": -0.03, "spread": "0.05 eV"}, "desorption_barrier_of_the_by_product_eV": {"r²SCAN+rVV10": 1.64, "rev-vdW-DF2": 1.32, "optB88-vdW": 1.56, "HSE06-D3(BJ)": 1.64, "ωB97M-V": 1.67, "spread": "0.35 eV (21%)"}, "vibrations": "calculated", "log10_prefactor_per_second_at_250_C": 13.4, "notes_on_the_results": {"doubts": ["Another proposed path, which might be lower, came to nothing in DFT.", "A stretch of its way has no located saddle, and a higher one may lie there.", "Its saddle is very loose, or another motion's."]}}, "log10_rate_of_the_fastest_reaction_per_site_per_second": {"r²SCAN+rVV10": [3.7, 3.8, 3.9], "rev-vdW-DF2": [3.9, 3.4, 2.8], "optB88-vdW": [3.2, 4.0, 3.8], "HSE06-D3(BJ)": [4.1, 3.6, 4.0], "ωB97M-V": [2.4, 3.0, 4.0], "spread": [1.7, 1.0, 1.2]}, "other_reactions": [{"equation": "HfCl₄ → HfCl₃* + Cl*", "doubts": ["Some of these results are doubtful; see the notes after them."], "r²SCAN+rVV10": {"top_eV": -1.41, "reaction_energy_eV": -1.92}, "notes_on_the_results": {"doubts": ["At 250 °C its product mostly falls back.", "Its top has no imaginary vibration among the atoms that were moved, so it's very flat, or needs more of the face to move."]}}], "notes_on_the_results": {"doubts": ["The face has rearranged under the bound molecule, in that 1 of its Al–O bonds parted. The binding includes that, and no barrier to it was searched for."]}}}, "comparison": {"about": "These are calculated steps on ideal slabs, and no forecast of whether or where a film grows, even where the methods agree. A rule that we built on such steps called 22 of 50 published cases of selective deposition rightly (44%), where always saying “no selectivity” gets 25. What follows comes from the same states as the rates above. The precursor's uptake is how often an empty site gains it for at least a second. Where the bound molecule stays that long, every collision is assumed to count, less any that a calculated saddle before that state turns back. Otherwise it's the collisions times the chance of its likeliest reaction that leaves its central atom there. It has a range where a product can fall back or carry that atom off, or where the whole molecule, if it ignored its neighbours, would fill most sites but leaves within a second, as the further step that uses that state up takes a second or no time. Where r²SCAN+rVV10 has a by-product leave within that second, its calculated exit is the further step, and gives no range.", "log10_of_the_precursor's_uptake_on_Cu(111)_over_that_on_fluorinated Al₂O₃": {"r²SCAN+rVV10": ["-3.0 to 0.0", "-4.8 to 0.7", "-7.2 to 3.4"], "rev-vdW-DF2": ["-8.8 to 2.1", "-10.2 to 5.1", "-11.1 to 7.1"], "optB88-vdW": ["-8.0 to 0.1", "-9.6 to 2.8", "-10.6 to 5.2"], "spread": [5.8, 5.4, 3.9]}, "at_250_C": "By r²SCAN+rVV10, on Cu(111) the precursor is taken up by reacting (HfCl₄ → HfCl₃* + Cl*), at about 10^-1 s⁻¹, or at about 10^4 s⁻¹ if that product, which can fall back, is used up at once. On fluorinated Al₂O₃ the precursor is taken up by reacting (HfCl₄ → HfCl₃* + Cl*), at about 10^3 s⁻¹. On fluorinated Al₂O₃ the precursor also reacts and leaves again (F* + HfCl₄ → Cl* + HfFCl₃), at about 10^4 s⁻¹, which doesn't deposit its central atom but changes the face. Its calculated uptake is left undecided between the two by all 3 methods."}, "run_times": {"about": "Measured hours of all the calculations that this pair draws on, most of which other records share. A card is a GPU.", "programs": ["dft", "dft", "PET-MAD-S 1.6.0", "simple-dftd3 1.7"], "r²SCAN+rVV10": {"core_hours": 162.2}, "rev-vdW-DF2": {"core_hours": 10.91}, "optB88-vdW": {"core_hours": 12.18}, "HSE06-D3(BJ)": {"core_hours": 15.91}, "ωB97M-V": {"core_hours": 47.55}, "searches, and other runs": {"core_hours": 69.73, "card_hours": 0.06}}}